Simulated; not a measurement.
{"step": "HCN* → CH* + N*", "face": "CoAl(110)", "about": "Part of a network of reactions for the thermal atomic layer deposition of CoAl on itself. The slab was cut from the crystal at rev-vdW-DF2's lattice (a = 2.839 Å), and is 6.2 Å thick, with its lowest 50% of atoms held and Al and Co outermost. It's the face that NiAl and RhAl have lowest in rev-vdW-DF2, and its surface energy is 5% above that of CoAl's own lowest, (210), at the middle of the film's range of chemical potentials. In rev-vdW-DF2's tests of this slab with Cl, CO and an adatom, a finer k-mesh than the energies' moved an energy of adsorption by up to 0.02 eV (0.8%), a wider cell (where the site was the same) by 0.006 eV (0.3%), and more held layers by 0.04 eV (1.9%), where the percentages are of those energies' mean size. The clean slab has no moment in rev-vdW-DF2, but r²SCAN+rVV10 has a magnetic state that is 41 meV an atom lower, which isn't used.", "method": "Plane-wave PAW DFT in our DFT code. rev-vdW-DF2 made the structures and vibrations, from starts that learned potentials proposed, and r²SCAN+rVV10, optB88-vdW and RPBE are single points on those structures. optB88-vdW is close kin to rev-vdW-DF2, so their agreement shows little, and RPBE has no dispersion, so it binds large fragments too weakly. A star marks what is adsorbed. Each fragment is alone in its cell on a clean face, where a film that grows is crowded and rough. Energies are electronic, with no zero-point energy unless they say so. The slab is Al32Co32, with its lowest 32 atoms held, in a cell of 0.91 nm² by 22.5 Å, with a dipole correction. Its k-mesh is 2×2 shifted for structures and 3×3 shifted for energies, which are extrapolated from a Gaussian smearing of 0.2 eV. Each energy had a search for lower electronic states. rev-vdW-DF2's also tested for a magnet, and the other methods have spin only where it found one. Wavenumbers are with the slab held still, so by the reduced mass the stretch of a bond to one of its atoms is too low, by up to about half where that atom is much the lighter. Reactants and products are each at their lowest found, and apart, from runs that aren't among those timed here. Free molecules and solids were relaxed in rev-vdW-DF2 too, in cells and meshes of their own, and each method has one cutoff for them and the slab. Atoms count as bonded within 1.22 times the sum of their covalent radii plus 0.1 Å, and hollows of different stacking aren't told apart.", "search": "The learned potential PET-MAD began 18 scans and 40 guesses with the bonds half made, and refined the lowest, which it also tried at 24 other places. Another learned potential climbed from 32 copies of the lowest tops. DFT tried 1 of the lowest paths, and a lower one may exist. Moves between sites and conformers are taken to be faster than the step. One calculator jumped between all these structures, which is the likely cause of any warning on its trajectory's energy.", "known_errors": ["Against 15 barriers of small molecules on Ru, Rh, Ir and NiAl, derived from measurements (three are those of functionals that match molecular beams, one of them RPBE), the mean absolute error was 0.41 eV (46% of the mean size) in rev-vdW-DF2, 0.50 (55%) in r²SCAN+rVV10, 0.35 (39%) in optB88-vdW and 0.16 (18%) in RPBE. On average rev-vdW-DF2 put the 7 from the gas 0.56 eV (77%) too low, the 5 splittings on the surface 0.29 eV (31%) too low and the 3 recombinations 0.28 eV (22%) too high. In rev-vdW-DF2, 29 differences between them of over 0.2 eV (0.87 on average) were 58% off, and 86% had the right sign. So rev-vdW-DF2 missed our pass mark (0.2 eV and 25%, with differences under 50% off and 85% right in sign). RPBE met it. Trends between faces are barely tested. No measured case had a halogen, a precursor or a large ligand, or was on Mo or a silicide.", "A random 162 steps were searched again on PET-MAD alone, about three times as hard and from another seed. In rev-vdW-DF2 its top was over 0.1 eV lower (about 14% of a typical barrier) in 24, and that much higher in 11. Only 10 of the lower ones were converged saddles that lead to the products, and those were at most 0.5 eV lower.", "As a test of the program alone, VASP made r²SCAN+rVV10 single points on the same structures for 1099 steps of smaller fragments without spin. Its barriers differed from our DFT code's by a mean 0.004 eV (0.6% of their mean size), and by at most 0.03."], "outcome": "The top is a saddle that was converged on DFT's forces, with a negative curvature along its mode. DFT relaxations from its two sides gave the structures before and after it. Those could stop at 0.05 eV/Å, so either may be a shelf and no true minimum.", "top_above_the_reactants_eV": {"rev-vdW-DF2": 1.6, "r²SCAN+rVV10": 1.75, "optB88-vdW": 1.55, "RPBE": 1.61, "range": "0.20 eV, 12% of their mean size (0.20 eV without RPBE)"}, "top_above_the_free_molecule_eV": {"rev-vdW-DF2": -0.68, "r²SCAN+rVV10": -0.92, "optB88-vdW": -0.62, "RPBE": 0.14, "range": "1.06 eV, 180% of their mean size (0.30 eV without RPBE)", "signs": "differ, but only by RPBE's"}, "reaction_energy_eV": {"rev-vdW-DF2": 0.0, "r²SCAN+rVV10": 0.0, "optB88-vdW": 0.02, "RPBE": 0.13, "range": "0.13 eV, of values near zero (0.02 eV without RPBE)", "signs": "too near zero to tell"}, "rates": {"about": "By transition-state theory, at kT/h over the highest in free energy of the top and the two sides, with no tunnelling, diffusion or count of equivalent paths. Where two fragments meet, a constant is per site, and is to be multiplied by both coverages. The adsorbate's atoms vibrate harmonically on a rigid slab, with imaginary modes and those under 50 cm⁻¹ raised to that, which understates the entropy of what is loosely bound.", "°C": [200, 300, 400], "forward": {"rev-vdW-DF2_zero_point_change_to_the_top_eV": -0.07, "rev-vdW-DF2_prefactor_over_the_top_at_300_°C_per_s": "7.5e+12", "log10_rate_constant_per_s": {"rev-vdW-DF2": [-3.5, -0.6, 1.4], "r²SCAN+rVV10": [-5.1, -1.9, 0.3], "optB88-vdW": [-2.9, -0.1, 1.9], "RPBE": [-3.6, -0.7, 1.4], "range": [2.2, 1.8, 1.6], "range_without_RPBE": [2.2, 1.8, 1.6]}}, "backward": {"rev-vdW-DF2_zero_point_change_to_the_top_eV": -0.02, "rev-vdW-DF2_prefactor_over_the_top_at_300_°C_per_s": "7.2e+12", "log10_rate_constant_per_s": {"rev-vdW-DF2": [-4.0, -1.0, 1.1], "r²SCAN+rVV10": [-5.6, -2.3, -0.1], "optB88-vdW": [-3.2, -0.4, 1.6], "RPBE": [-2.7, 0.0, 2.0], "range": [2.9, 2.3, 2.1], "range_without_RPBE": [2.4, 1.9, 1.7]}}, "from_the_gas": {"about": "Of an ideal gas that is trapped at every collision, and then either leaves or takes this step, on 15 sites a nm².", "collisions_per_site_and_s_at_10_Pa": [16000.0, 14000.0, 13000.0], "log10_chance_per_collision": {"rev-vdW-DF2": [0.0, 0.0, 0.0], "r²SCAN+rVV10": [0.0, 0.0, 0.0], "optB88-vdW": [0.0, 0.0, -0.1], "RPBE": [-5.5, -5.2, -5.0], "range": [5.5, 5.2, 5.0], "range_without_RPBE": [0.0, 0.0, 0.1]}}}, "in_rev-vdW-DF2": {"apart": {"HCN*": "C to 1 Al and 2 Co; N to 1 Al and 2 Co", "CH*": "C to 2 Al and 2 Co", "N*": "N to 3 Al and 2 Co"}, "along_the_path": {"before": {"eV_against_the_top_on_the_structures_mesh": -0.96, "parting_C1–N3_Å": 1.35, "bonded": "C to 1 Al and 2 Co; N to 2 Al and 1 Co"}, "top": {"eV_against_the_top_on_the_structures_mesh": 0.0, "parting_C1–N3_Å": 1.96, "bonded": "C to 2 Al and 2 Co; N to 2 Al and 1 Co"}, "after": {"eV_against_the_top_on_the_structures_mesh": -0.87, "parting_C1–N3_Å": 2.87, "bonded": "C to 2 Al and 2 Co; N to 2 Al and 3 Co"}}, "at_the_top": {"bonds_to_the_slab_Å": {"C1–Co(s)": [1.82, 1.9], "C1–Al(s)": [2.34, 2.46], "N3–Al(s)": [1.87, 1.88], "N3–Co(s)": [1.96]}, "own_bonds_Å": {"C1–H2": 1.1}, "bader_charge_e": -2.11, "bader_charges_e": {"C1": -0.63, "H2": 0.1, "N3": -1.57}, "work_function_eV": {"clean": 5.0, "with_it": 4.9}, "d_band_centre_of_the_bonded_atoms_when_clean_eV": -0.72, "largest_move_of_a_slab_atom_Å": 0.23, "wavenumbers_cm-1": "388i 260 373 439 546 602 718 884 3040", "structure_Å": "C1 0.00 0.00 1.14; H2 -0.01 0.10 2.23; N3 1.94 0.24 1.00; Al(s) 1.59 -1.32 0.05; Al(s) -1.78 1.27 0.01; Co(s) -0.83 -1.01 -0.13; Co(s) 0.69 1.18 -0.18; Al(s) 3.22 1.29 0.11"}}, "notes": ["No barrier was sought between the gas and its adsorbed state."], "run_times": ["a search for a fragment's poses with the learned potential PET-MAD (67 atoms): 113 s on 16 vCPUs (AMD EPYC).", "a search for a step's saddles with the learned potential PET-MAD (67 atoms): 345 s on 16 vCPUs (AMD EPYC).", "rev-vdW-DF2 search for a saddle and its ends in our DFT code, with the learned potential PET-MAD choosing the steps (67 atoms): 322 s on 16 vCPUs (AMD EPYC).", "rev-vdW-DF2 relaxation of a slab in our DFT code (64 atoms): 17 s on 16 vCPUs (AMD EPYC).", "rev-vdW-DF2 single point on a slab in our DFT code, with a search for lower electronic states, 3 runs (64 to 67 atoms): 11 to 308 s each on 16 vCPUs (AMD EPYC).", "r²SCAN+rVV10 single point on a slab in our DFT code, with a search for lower electronic states, 2 runs (64 to 67 atoms): 62 to 111 s each on 16 vCPUs (AMD EPYC).", "optB88-vdW single point on a slab in our DFT code, with a search for lower electronic states, 2 runs (64 to 67 atoms): 23 to 46 s each on 16 vCPUs (AMD EPYC).", "RPBE single point on a slab in our DFT code, with a search for lower electronic states, 2 runs (64 to 67 atoms): 15 to 27 s each on 16 vCPUs (AMD EPYC).", "searches for saddles and their ends with a learned potential, and not DFT (67 atoms): 14 s on one shared H100.", "rev-vdW-DF2 force constants of an adsorbate by finite differences in our DFT code (67 atoms): 181 s on 16 vCPUs (AMD EPYC)."]}